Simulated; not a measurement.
{"formula": "KTlBeI4", "space_group": "P2_1/m", "property": "orbital make-up of the electronic states", "method": {"name": "r²SCAN+rVV10, with Löwdin's projections of the states", "program": "our DFT code", "known_error": "In our tests on 61 crystals, our DFT code and VASP agreed within 0.05 eV on a centre and 1 point on a share nine times in ten, but another choice of orbitals often changes a share by 10 to 60% of itself, and typically moves a centre by 0.1 eV, or by 0.3 for an early metal's d and 0.7 for a metal's p."}, "notes": ["Our DFT code projects the states on free atoms' orbitals, made orthogonal by Löwdin's method, and our own script averages over energy, so counts and shares are approximate.", "A shell's centre is the mean energy of the middle 80% of its filled states, over all its element's atoms, and its marks are the means around their 10% and 90% points. Its count includes its share of the bonds, so a formally empty shell has one too.", "Energies are from the valence-band top, and states are counted down to −17 eV. A shell may have gaps between its marks, so its centre is a mean and needn't be a level. Weight in a distant band can pull a mark far out, and the centre too.", "The shares of the highest filled and the lowest empty state are means over any states that are degenerate with them. Those within 0.3 eV can differ, since a flatter band nearby can outweigh that state.", "The rest of the states lies in shells that aren't named, such as most elements' outer s, or in no orbital, as between the atoms. Most metals' empty p shells aren't projected on, so their neighbours' counts and shares take in part of that weight.", "These states are calculated without spin–orbit coupling, which would split I 5p and Tl 6p.", "The remaining notes are on the crystal's structure and ground state.", "Without spin–orbit coupling, the gap in r²SCAN+rVV10 of a halide of Tl or Pb is typically about 10% too narrow.", "With spin–orbit coupling a gap in r²SCAN+rVV10 is usually too narrow, so it needn't be nearer the real one than the gap without."], "values": {"filled_shells": {"K 3p": {"electrons_per_atom": 6.0, "centre_eV": -12.79, "lower_mark_eV": -12.8, "upper_mark_eV": -12.6}, "Tl 6s": {"electrons_per_atom": 2.0, "centre_eV": -3.86, "lower_mark_eV": -4.7, "upper_mark_eV": -0.7}, "Tl 6p": {"electrons_per_atom": 0.9, "centre_eV": null, "lower_mark_eV": null, "upper_mark_eV": -0.6}, "I 5p": {"electrons_per_atom": 5.3, "centre_eV": -1.23, "lower_mark_eV": -3.1, "upper_mark_eV": -0.3}}, "shares_within_0.3_eV_of_the_valence_band_top_percent": {"I 5p": 95, "Tl 6s": 3, "Tl 6p": 1, "the rest": 2}, "shares_within_0.3_eV_of_the_conduction_band_bottom_percent": {"Tl 6p": 64, "I 5p": 6, "the rest": 30}, "shares_of_the_highest_filled_state_percent": {"I 5p": 98, "Tl 6p": 1, "the rest": 1}, "shares_of_the_lowest_empty_state_percent": {"Tl 6p": 59, "I 5p": 5, "the rest": 36}}, "structure": {"cell": {"a": 7.293, "b": 7.738, "c": 9.74, "beta": 109.46}, "sites": [["K", "2e", 0.1973, 0.25, 0.0373], ["Tl", "2e", 0.291, 0.25, 0.586], ["Be", "2e", 0.8009, 0.25, 0.2164], ["I", "2e", 0.5837, 0.25, 0.3561], ["I", "2e", 0.6356, 0.25, 0.9536], ["I", "4f", -0.0136, 0.5015, 0.7197]], "relaxed_in": "r²SCAN+rVV10", "starting_structure": "a calculated one from the Alexandria database"}, "ground_state": {"method": "r²SCAN+rVV10", "program": "our DFT code", "energy_above_hull_meV_per_atom": 3, "magnetic_order": "none"}, "notes_on_the_results": {"notes": ["Part of Tl 6p lies far down, among the s bands, which pull its lower mark down to −11.6 eV, and can pull its centre too, which comes out at −3.05 eV, so neither is given as a value.", "The highest energy at which K 3p holds most of the states is −12.74 eV, and the next band begins 0.55 eV above that."]}, "run_times": {"this_property": ["Our DFT code, r²SCAN+rVV10 single point with density of states (14 atoms, 48 k-points, 336-point k-mesh for the density of states): 59 s on 16 vCPUs (Intel Xeon)."]}}